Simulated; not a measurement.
{"formula": "PdAlTe4", "space_group": "C2/m", "property": "orbital make-up of the electronic states", "method": {"name": "r²SCAN+rVV10, with Löwdin's projections of the states", "program": "our DFT code", "known_error": "In our tests on 61 crystals, our DFT code and VASP agreed within 0.05 eV on a centre and 1 point on a share nine times in ten, but another choice of orbitals often changes a share by 10 to 60% of itself, and typically moves a centre by 0.1 eV, or by 0.3 for an early metal's d and 0.7 for a metal's p."}, "notes": ["Our DFT code projects the states on free atoms' orbitals, made orthogonal by Löwdin's method, and our own script averages over energy, so counts and shares are approximate.", "A shell's centre is the mean energy of the middle 80% of its filled states, over all its element's atoms, and its marks are the means around their 10% and 90% points. Its count includes its share of the bonds, so a formally empty shell has one too.", "Energies are from the Fermi level, and states are counted down to −12 eV, or −17 for Al 3p, Te 5s and Te 5p. A shell may have gaps between its marks, so its centre is a mean and needn't be a level. Weight in a distant band can pull a mark far out, and the centre too.", "Densities of states are of both spins, and are converged to about 5%, except beside narrow peaks and in dips. Those at the Fermi level are averaged over about 0.1 eV, so beside a steep edge they take in its tail.", "The rest of the states lies in shells that aren't named, such as most elements' outer s, or in no orbital, as between the atoms. Most metals' empty p shells aren't projected on, so their neighbours' counts and shares take in part of that weight.", "These states are calculated without spin–orbit coupling, which would split Te 5p."], "values": {"filled_shells": {"Pd 4d": {"electrons_per_atom": 9.1, "centre_eV": -3.72, "lower_mark_eV": -5.1, "upper_mark_eV": -2.2}, "Al 3p": {"electrons_per_atom": 2.0, "centre_eV": null, "lower_mark_eV": null, "upper_mark_eV": -1.2}, "Te 5s": {"electrons_per_atom": 1.8, "centre_eV": -11.23, "lower_mark_eV": -12.5, "upper_mark_eV": -6.4}, "Te 5p": {"electrons_per_atom": 4.2, "centre_eV": -2.93, "lower_mark_eV": -5.5, "upper_mark_eV": -0.6}}, "states_at_the_fermi_level_per_eV_per_atom": 0.42, "mean_states_per_eV_per_atom_in_ranges_from_the_fermi_level": {"−1.5 to 0 eV": 0.6, "−0.3 to 0 eV": 0.58, "0 to 0.3 eV": 0.32, "0 to 1.5 eV": 0.4}, "shares_at_the_fermi_level_percent": {"Te 5p": 85, "Pd 4d": 6, "Al 3p": 3, "Te 5s": 2, "the rest": 4}, "states_at_the_fermi_level_per_eV_per_atom_of_its_element": {"Pd 4d": 0.14, "Al 3p": 0.086, "Te 5s": 0.015, "Te 5p": 0.54}}, "structure": {"cell": {"a": 12.806, "b": 4.058, "c": 6.938, "beta": 120.79}, "sites": [["Pd", "2a", 0, 0, 0], ["Al", "2d", 0, 0.5, 0.5], ["Te", "4i", 0.1316, 0, 0.4505], ["Te", "4i", 0.3679, 0, 0.0366]], "relaxed_in": "r²SCAN+rVV10", "starting_structure": "a calculated one from the Alexandria database"}, "ground_state": {"method": "r²SCAN+rVV10", "program": "our DFT code", "energy_above_hull_meV_per_atom": 59, "magnetic_order": "none"}, "notes_on_the_results": {"notes": ["Part of Al 3p lies far down, among the s bands, which pull its lower mark down to −12.0 eV, and can pull its centre too, which comes out at −5.54 eV, so neither is given as a value.", "Within 1.5 eV of the Fermi level the density of states, per eV and atom and averaged over about 0.1 eV, is highest (0.69) at −1.25 eV. Within 1.5 eV of the Fermi level it is lowest (0.31) at +0.15 eV."]}, "run_times": {"this_property": ["Our DFT code, r²SCAN+rVV10 single point with density of states (6 atoms, 10×10×10 k-mesh, 19×19×19 k-mesh for the density of states): 86 s on 16 vCPUs (AMD EPYC)."]}}